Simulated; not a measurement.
{"formula": "Na6Mn3Cl14", "space_group": "P3", "property": "relaxed structure and formation energy", "method": {"name": "r²SCAN+U+rVV10 (U = 1.7 eV on Mn)", "program": "dft", "known_error": "On oxides and halides with a U in our tests, it missed measured formation enthalpies by 0.03 eV per atom and volumes by 2% on average. Its competing phases and elements may have used any of our builds. Put on one zero, their energies agreed within 0.13 meV per atom in nine of ten, but about one magnetic run in fifty ended in another state."}, "notes": ["A learned potential took the relaxation's first steps, and DFT finished it. No distortion of lower symmetry was looked for, except any that an order of spins or orbitals brings, so the crystal may be unstable against one.", "The hull is built from a list of measured and predicted phases of these elements, in the same method. Most of those were relaxed by a learned potential and then loosely by DFT, which in a few left the potential's cell as it was.", "The energies of the metals with a U, and of O₂, F₂ and Cl₂, each have a shift that is fitted to measured formation enthalpies.", "A label such as Na1 counts that element's sites, in the structure's order.", "The formation energy is relative to bcc Na, Mn's fitted energy and Cl₂'s fitted energy.", "Our list of phases has no other structure of this formula, so none was compared.", "In our tests on five chlorides and bromides, the gap in r²SCAN with a U was up to 1.5 eV too narrow.", "r²SCAN+U+rVV10 can choose the wrong magnetic order, or give one to a crystal that really has none."], "caution": "Some of these results are doubtful; see the notes after them.", "structure": {"cell": {"a": 10.141, "c": 6.403}, "sites": [["Na", "3d", 0.059, 0.4642, 0], ["Na", "3d", 0.2467, 0.21, 0.4954], ["Mn", "1a", 0, 0, 0.0757], ["Mn", "1b", "1/3", "2/3", 0.5878], ["Mn", "1c", "2/3", "1/3", 0.5121], ["Cl", "1a", 0, 0, 0.7109], ["Cl", "1b", "1/3", "2/3", 0.2223], ["Cl", "3d", 0.0376, 0.2275, 0.2351], ["Cl", "3d", 0.1601, 0.7269, 0.756], ["Cl", "3d", 0.4616, 0.1818, 0.7209], ["Cl", "3d", 0.5134, 0.3843, 0.3017]], "relaxed_in": "r²SCAN+U+rVV10 (U = 1.7 eV on Mn)", "before_relaxation": {"source": "a calculated one from the Alexandria database", "space_group": "P3", "cell": {"a": 10.443, "c": 6.5}, "sites": [["Na", "3d", 0.06, 0.4602, 0], ["Na", "3d", 0.2485, 0.2122, 0.4949], ["Mn", "1a", 0, 0, 0.0731], ["Mn", "1b", "1/3", "2/3", 0.5894], ["Mn", "1c", "2/3", "1/3", 0.5054], ["Cl", "1a", 0, 0, 0.7132], ["Cl", "1b", "1/3", "2/3", 0.2302], ["Cl", "3d", 0.0369, 0.2209, 0.2278], ["Cl", "3d", 0.1622, 0.7208, 0.7513], ["Cl", "3d", 0.4676, 0.186, 0.7099], ["Cl", "3d", 0.5165, 0.3812, 0.2991]]}}, "values": {"formation_energy_eV_per_atom": -1.698, "energy_above_hull_meV_per_atom": 43, "band_gap_eV": 0.92, "gap_is_direct": false, "least_direct_gap_eV": 0.95, "density_g_per_cm3": 2.33, "volume_Å3_per_atom": 24.79, "magnetic_order": "ferromagnetic", "kind_of_order_is_decided_in_this_method": false, "net_moment_μB_per_formula_unit": 13.0, "dimensions_of_bonding": 3, "is_polar": true, "nearest_neighbours_Å": {"Mn–Cl": 2.3, "Na–Cl": 2.68}, "neighbours": {"Na1": "6 Cl at 2.75 to 2.88 Å [NaCl₆ octahedron, angles 80 to 104°]", "Na2": "6 Cl at 2.68 to 2.82 Å [NaCl₆ octahedron, angles 74 to 103°]", "Mn1 and Mn2": "4 Cl at 2.34 to 2.39 Å [MnCl₄ tetrahedron, angles 101 to 117°]", "Mn3": "6 Cl at 2.30 Å [MnCl₆ octahedron]", "Cl1, Cl2, Cl3 and Cl4": "1 Mn at 2.34 to 2.39 Å and 3 Na at 2.71 to 2.88 Å", "Cl5 and Cl6": "1 Mn at 2.30 Å and 2 Na at 2.68 to 2.84 Å"}, "shortest_distances_of_other_pairs_Å": {"Na–Mn": 3.56}, "lowest_mixture_of_other_formulas": [{"formula": "Na6MnCl8", "space_group": "Fm-3m", "share_of_atoms": 0.652, "formation_energy_eV_per_atom": -2.003, "structure_is_from": "the Materials Project"}, {"formula": "MnCl3", "space_group": "P-1", "share_of_atoms": 0.348, "formation_energy_eV_per_atom": -1.253, "structure_is_by_analogy": true}], "energy_above_that_mixture_meV_per_atom": 43}, "notes_on_the_results": {"notes": ["Another state ties with parallel spins, which are shown by convention.", "The lowest orders that were compared lie within 1 meV per magnetic atom of each other, so in this method the crystal would order only below about 10 K, if at all, unless other pairs of spins couple more strongly.", "Through its 6 Cl, Na1 shares edges with 2 Na and 1 Mn, and corners with 6 Na (Na–Cl–Na 119 to 132°) and 4 Mn. Through its 6 Cl, Na2 shares edges with 2 Na and 2 Mn, and corners with 6 Na (Na–Cl–Na 119 to 132°) and 2 Mn. Through their 4 Cl, Mn1 and Mn2 each share edges with 3 Na, and corners with 6 Na. Through its 6 Cl, Mn3 shares edges with 3 Na, and corners with 6 Na.", "The magnetic order is undecided, since the lowest states are too close to rank with confidence.", "The gap depends on the order: in r²SCAN+U+rVV10 and on the same k-points, another state, with a net moment of 3.0 μB per formula unit, has a gap that is 0.06 eV wider.", "Occupations of the d shells' natural orbitals, out of 1 for each spin, with U = 1.7 eV on Mn: Mn1, majority 1.00 × 2, 0.99 × 3 and minority 0.08 × 2, 0.07, 0.03 × 2; Mn2, majority 1.00 × 2, 0.99 × 3 and minority 0.08 × 2, 0.07, 0.03 × 2; Mn3, majority 1.00 × 3, 0.63 × 2 and minority 0.31 × 2, 0.09 × 3.", "The band gap is indirect, from a point near k = (0.67, −0.33, 0.01) to L. Both edges of the gap belong to the majority spin. The least direct gap within one spin lies at a point near k = (0.67, −0.33, 0.04). Here k is in the reciprocal axes of the conventional cell."]}, "run_times": {"relaxation_and_ground_state": ["The learned potential PET-OMat, first guess at the structure, which DFT may not use (23 atoms): 7 s on 4 vCPUs (AMD EPYC).", "r²SCAN+U+rVV10 single point, 22 runs (spin-polarised): from 13 s (23 atoms, 18 k-points) to 80 s (46 atoms, 24 k-points, light settings) on 16 vCPUs (Intel Xeon), summing to 12 min.", "r²SCAN+U+rVV10 relaxation, 2 runs (23 atoms, spin-polarised): 29 s (36 k-points, 2 steps) and 31 s (18 k-points, 6 steps) on 16 vCPUs (Intel Xeon).", "r²SCAN+U+rVV10 single point with band energies, 2 runs (23 atoms, 72 k-points, spin-polarised): 41 s (bands at 39 k-points) and 82 s (bands at 70 k-points) on 16 vCPUs (Intel Xeon).", "Together these used 4.1 vCPU-hours."]}}